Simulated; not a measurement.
{"formula": "Mn4In4Se5S5", "space_group": "Cm", "property": "band gap and magnetic moments under pressure", "method": {"name": "r²SCAN+rVV10, from cells of slightly less and more volume with the shape and atoms relaxed, at 0 K", "program": "dft", "known_error": "In our tests of r²SCAN on nine mostly stiff crystals without moments, the gap's dE/d ln V was on average 1.0 eV from the measured one and its dE/dP 7 meV per GPa, though a soft crystal's error per GPa can be many times that, and those tests say nothing of a magnet's slopes."}, "notes": ["Its molecules, chains or layers are only weakly bound to one another, so the modulus, and any slope per GPa, is rough.", "The remaining notes are on the crystal's structure and ground state.", "Without a U, the gap in r²SCAN+rVV10 of a compound with moments on an open d shell can be several times too narrow.", "r²SCAN+rVV10 can choose the wrong magnetic order, or give one to a crystal that really has none."], "caution": "Some of these results are doubtful; see the notes after them.", "values": {"gap_slope_with_pressure_meV_per_GPa": 23.1, "gap_slope_with_log_volume_eV": -0.89, "least_direct_gap_slope_with_log_volume_eV": -0.9, "log_moment_slope_with_log_volume": 0.08, "hydrostatic_bulk_modulus_GPa": 38.4}, "structure": {"cell": {"a": 32.745, "b": 3.914, "c": 6.778, "beta": 101.95}, "sites": [["Mn", "2a", 0, 0, 0], ["Mn", "2a", 0.0892, 0, 0.7508], ["Mn", "2a", 0.4994, 0, 0.5045], ["Mn", "2a", 0.5883, 0, 0.2667], ["In", "2a", 0.2081, 0, 0.2109], ["In", "2a", 0.387, 0, 0.0559], ["In", "2a", 0.7037, 0, 0.704], ["In", "2a", 0.8859, 0, 0.5551], ["Se", "2a", 0.1304, 0, 0.1333], ["Se", "2a", 0.2455, 0, 0.9079], ["Se", "2a", 0.3457, 0, 0.3467], ["Se", "2a", 0.7476, 0, 0.4221], ["Se", "2a", 0.8461, 0, 0.85], ["S", "2a", 0.0444, 0, 0.381], ["S", "2a", 0.4614, 0, 0.1307], ["S", "2a", 0.5445, 0, 0.8784], ["S", "2a", 0.6291, 0, 0.6322], ["S", "2a", 0.9605, 0, 0.6296]], "relaxed_in": "r²SCAN+rVV10", "starting_structure": "a calculated one from the Materials Project"}, "ground_state": {"method": "r²SCAN+rVV10", "program": "dft", "energy_above_hull_meV_per_atom": 46, "band_gap_eV": 0.56, "magnetic_order": "ferrimagnetic"}, "notes_on_the_results": {"notes": ["With 2% less and more volume (steps of 0.02 in ln V), and the shape and atoms relaxed, in the same magnetic order, the pressure changes by +0.86 and −0.67 GPa, which is a bulk modulus of 38.4 GPa. Each 1% of volume changes a by 0.51%, b by 0.24% and c by 0.24%, and the angles too.", "The r²SCAN+rVV10 gap changes by +21 meV when squeezed and by −15 meV when stretched, so dE/d ln V is −0.89 eV and dE/dP is 23.1 meV per GPa.", "The gap stays direct, so the least direct gap has nearly the same slope.", "The integral of the spin density's size, which is 1.07 μB per atom, changes by −0.17% when squeezed and by +0.14% when stretched, so d ln m/d ln V is 0.08.", "A slope of under 1 eV in the volume is within the method's error, so even its sign is unsure.", "The remaining notes are on the crystal's structure and ground state.", "Its opposed Mn moments are equal, as in an antiferromagnet, and it counts as ferrimagnetic only because no symmetry relates their sites."]}, "run_times": {"this_property": ["r²SCAN+rVV10 relaxation in a fixed cell, 9 runs (18 atoms, 100 k-points, spin-polarised): from 53 s (1 step) to 4.6 min (5 steps) on 16 vCPUs, summing to 25 min.", "r²SCAN+rVV10 single point with band energies, 3 runs (18 atoms, 100 k-points, bands at 33 k-points, spin-polarised): 55 s to 1.7 min each on 16 vCPUs (Intel Xeon), summing to 3.9 min.", "Together these used 7.7 vCPU-hours."]}}